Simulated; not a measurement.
{"formula": "DyCu4Ag", "space_group": "F-43m", "property": "surface energy and work function", "of": {"face": "(1 1 1)", "terminations": ["Ag, with Cu at 0.50 Å beneath it as cut", "3 Cu, with Dy at 1.53 Å beneath it as cut"]}, "method": {"name": "r²SCAN on a slab", "program": "our DFT code", "known_error": "In our r²SCAN tests, work functions were 0.2 eV too low on average and up to 0.7 (37 faces of 16 crystals), and five elements' mean surface energies within 21% of measurement; compounds' are untested."}, "notes": ["The surface stress is rough: in our test on one face of a metal, it went from 0.8 to 1.9 N/m with the mesh and the thickness.", "The cut breaks 27.7 Cu–Ag (2.93 Å), 13.9 Cu–Cu (2.48 Å), 13.9 Dy–Cu (2.93 Å) and 4.6 Dy–Ag (3.06 Å) bonds per nm², for the two new faces together.", "The slab's two sides differ, so its energy and stress are their means, and any pair of numbers is in the order of the terminations.", "The slab is bare and stoichiometric. A learned potential (PET-OMat) chose its cut and starting positions, from which r²SCAN relaxed it, with its middle held. A reconstruction may have been missed, and no other thickness was tried.", "The remaining notes are on the crystal's structure and ground state.", "Dy is calculated as trivalent, with its 4f electrons held in the core, so their moment and levels are left out. Its PAW file is pslibrary's, regenerated with an added f projector that was set by agreement with VASP."], "structure": {"cell": {"a": 7.068}, "sites": [["Dy", "4a", 0, 0, 0], ["Cu", "16e", 0.6239, 0.6239, 0.6239], ["Ag", "4c", 0.25, 0.25, 0.25]], "relaxed_in": "r²SCAN", "starting_structure": "a calculated one from the Materials Project", "slab": {"atoms": 24, "thickness_A": 16.3, "surface_cell": {"a": 5.0, "b": 5.0, "gamma": 120.0}}}, "values": {"mean_surface_energy_J_per_m2": 1.52, "work_function_eV": [4.37, 4.7], "mean_tensile_surface_stress_averaged_over_directions_N_per_m": 0.7, "outer_atoms_move_out_from_slab_middle_A": [{"Ag": -0.17}, {"Cu": -0.06}]}, "ground_state": {"method": "r²SCAN", "program": "our DFT code", "energy_above_hull_meV_per_atom": 0, "magnetic_order_without_4f_moments": "none"}, "notes_on_the_results": {"notes": ["Another cut of this face gives 1.53 J/m², as the mean of its two sides."]}, "run_times": {"this_property": ["The learned potential PET-OMat, first guess at the structure, which DFT may not use (6 atoms): 10 s on 4 vCPUs (Intel Xeon).", "The learned potential PET-OMat, screening and relaxations of candidate slabs, 3 runs (at most 112 atoms): from 43 s (1 face) to 3.4 min (7 faces) on 16 vCPUs, summing to 4.9 min.", "Our DFT code, r²SCAN relaxation in a fixed cell, 7 runs (cell with vacuum): from 25 s (24 atoms, 64 k-points, 5 steps) to 2.0 min (48 atoms, 32 k-points, 4 steps) on 16 vCPUs (AMD EPYC), summing to 6.5 min.", "Our DFT code, r²SCAN single point, 9 runs: from 33 s (24 atoms, 121 k-points, cell with vacuum) to 1.8 min (48 atoms, 66 k-points, cell with vacuum) on 16 vCPUs (AMD EPYC), summing to 9.0 min.", "Our DFT code, r²SCAN single point, 3 runs (6 atoms): from 74 s (1,936 k-points) to 2.6 min (2,288 k-points) on 4 vCPUs (AMD EPYC), summing to 5.3 min.", "Together these used 5.8 vCPU-hours.", "These runs were for 7 cuts of its faces together."]}}